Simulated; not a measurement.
{"formula": "Nb2Pd9Zn", "space_group": "P4/mmm", "property": "plasma frequency and Fermi velocity", "method": {"name": "r²SCAN", "program": "The DFT code and BoltzTraP2 26.3.1", "known_error": "In our tests on 28 metals, its plasma frequencies missed the measured ones by 13% in the median and were mostly too high, most of all in the magnets Fe and FeSn, at 1.7 and 2.6 times the measured."}, "notes": ["BoltzTraP2 interpolated the bands from 300 irreducible k-points. The sums over the Fermi surface are at 300 K, without spin–orbit coupling. The plasma frequency is Drude's, unscreened. All electrons are taken to have one mean free path λ, which isn't calculated. Correlations that make electrons heavier are left out."], "values": {"plasma_frequency_eV": 2.16, "rms_fermi_velocity_1e5_m_per_s": 3.64, "resistivity_times_mean_free_path_1e-16_ohm_m2": 45.8, "lowest_plasma_frequency_eV": 1.77, "highest_plasma_frequency_eV": 2.32, "resistivity_times_mean_free_path_along_best_axis_1e-16_ohm_m2": 38.0, "resistivity_times_mean_free_path_along_worst_axis_1e-16_ohm_m2": 77.4}, "structure": {"cell": {"a": 3.92, "c": 11.748}, "sites": [["Nb", "2g", 0, 0, 0.3245], ["Pd", "1c", 0.5, 0.5, 0], ["Pd", "2e", 0, 0.5, 0.5], ["Pd", "2h", 0.5, 0.5, 0.3356], ["Pd", "4i", 0, 0.5, 0.1683], ["Zn", "1a", 0, 0, 0]], "relaxed_in": "r²SCAN", "starting_structure": "a calculated one from the Alexandria database"}, "ground_state": {"method": "r²SCAN", "program": "dft", "energy_above_hull_meV_per_atom": 16, "magnetic_order": "none"}, "notes_on_the_results": {"notes": ["The plasma frequency is 2.32 eV in the ab plane and 1.77 along c, with a root mean square of 2.16. On their own k-mesh, these sums have 0.20 states per eV and atom at the Fermi level.", "The resistivity times λ is 38.0 × 10⁻¹⁶ Ω m² in the ab plane and 77.4 along c, with a harmonic mean of 45.8."]}, "run_times": {"this_property": ["r²SCAN single point with band energies (12 atoms, 256 k-points, bands at 56 k-points): 30 s on 4 vCPUs (AMD EPYC).", "r²SCAN single point with band energies, 4 runs (12 atoms, 256 k-points): from 13 s (bands at 126 k-points) to 23 s (bands at 320 k-points) on 16 vCPUs (AMD EPYC), summing to 74 s.", "BoltzTraP2, band interpolation and Boltzmann transport, 3 runs (12 atoms, 7 bands): from 4 s (56 irreducible k-points) to 5 s (300 irreducible k-points) on 4 vCPUs (Intel Xeon), summing to 14 s.", "Together these used 23 vCPU-minutes."]}}